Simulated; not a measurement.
{"formula": "Bi4MgO9", "space_group": "P2/c", "property": "large polarons", "method": {"name": "r²SCAN, by Fröhlich's model and Feynman's solution of it, from the band masses, the Born charges and the vibrations at Γ", "program": "dft", "known_error": "In our tests on six simple semiconductors and halides, the electrons' coupling lay within 20% of the value that follows from measurements in five (listed by Devreese, arXiv:cond-mat/0004497) and was half of it in CuCl (whose measured phonon we took from memory), and holes, edges of d or f bands and compounds of Pb, Bi or Po weren't tested."}, "notes": ["Spin–orbit coupling is left out. Where an edge is made of the levels of Bi, other than s levels, it can change that carrier's mass severalfold, and the other values change with the mass.", "Masses are in electron masses, at the polar phonons' energy from each band edge, and α is the Fröhlich coupling. The model leaves out short-range forces, which can trap a carrier whatever its α.", "Here k is in the reciprocal vectors of the cell that is given.", "The remaining notes are on the crystal's structure and ground state.", "The gap in r²SCAN is typically 20 to 30% too narrow, by our tests."], "structure": {"cell": {"a": 8.258, "b": 5.659, "c": 11.153, "beta": 130.19}, "sites": [["Bi", "4g", 0.2007, 0.1928, 0.0534], ["Bi", "4g", 0.3741, 0.2682, 0.8515], ["Mg", "2e", 0, 0.2687, 0.25], ["O", "2f", 0.5, 0.0618, 0.25], ["O", "4g", 0.1282, 0.1391, 0.6141], ["O", "4g", 0.1875, 0.3842, 0.2022], ["O", "4g", 0.2405, 0.0095, 0.4132], ["O", "4g", 0.2566, 0.4631, 0.9566]], "relaxed_in": "r²SCAN", "starting_structure": "a calculated one from the Materials Project"}, "values": {"electron_frohlich_coupling": 2.19, "electron_polaron_binding_meV": 110, "electron_polaron_mass_m_e": 1.5, "hole_frohlich_coupling": 3.29, "hole_polaron_binding_meV": 171, "hole_polaron_mass_m_e": 5.4, "mean_longitudinal_polar_phonon_meV": 49}, "ground_state": {"method": "r²SCAN", "program": "dft", "energy_above_hull_meV_per_atom": 68, "magnetic_order": "none"}, "notes_on_the_results": {"notes": ["ε∞ is 5.72 and ε₀ is 22.1, and 1/ε∞ − 1/ε₀, as a mean over directions, is 0.129. The longitudinal polar modes that screen most lie between 18 and 79 meV. One mean stands for them only roughly.", "Electrons, at the zone-boundary point k = (0.5, 0.5, 0): the conductivity mass is 0.96, and α uses ⟨√m⟩² = 0.95. Summed over the polar modes, α is 2.19, and with a mean phonon of 49 meV the length √(ħ/2mω) is 9.1 Å. The polaron is bound by 110 meV, and its mass is 1.5.", "Holes, at the zone-boundary point k = (0, 0.5, 0): the conductivity mass is 2.4, and α uses ⟨√m⟩² = 2.2. Summed over the polar modes, α is 3.29, and with a mean phonon of 50 meV the length √(ħ/2mω) is 5.9 Å. The polaron is bound by 171 meV, and its mass is 5.4. With the band's anisotropy, the coupling adds to the polaron's mass, to first order, as α = 3.75 would in a round band. By direction and band, the masses run from about 1.4 to 6.1 or more, so one mass stands for them only roughly. So heavy a carrier, with so short a length, may really be a small polaron, which this model doesn't describe. The band is no ellipsoid, and by a rough estimate its warping could change the polaron's mass by a tenth to a fifth.", "Each band within 0.12 eV of an edge is calculated out to 0.4 Å⁻¹ from it, and interpolated smoothly between the calculated directions. The conductivity mass is from the carriers' mean squared speed in those bands, by Boltzmann's weights. Their kT is set to two fifths of the phonons' energy, so that a parabolic band's current would be carried at that energy.", "For the coupling and the range of masses, a band is taken as a parabola in each direction, which understates α and the polaron's mass where it flattens further out. Where it doesn't reach the phonons' energy, the parabola is fitted where it comes nearest to that, and is rough. In the coupling, a split-off band counts by its Boltzmann factor at 300 K, or is left out if it's over 0.04 eV away and flat in some direction. A polaron's mass is the conductivity mass times the factor that Feynman's whole solution gives for the ellipsoid that best fits its band."]}, "run_times": {"this_property": ["r²SCAN DFPT Γ-point phonons, permittivity and Born charges with their ground state (28 atoms, 48 k-points, further k-points of its own for the field's response): 2.3 min on 16 vCPUs (AMD EPYC).", "r²SCAN single point with band energies, 2 runs (28 atoms, 24 k-points): 7 s (bands at 15 k-points) and 18 s (bands at 105 k-points) on 16 vCPUs (AMD EPYC).", "r²SCAN single point with band energies (28 atoms, 24 k-points, bands at 105 k-points): 3 s on one H100 GPU.", "r²SCAN single point with band energies, 3 runs (28 atoms, 24 k-points): from 14 s (bands at 8 k-points) to 21 s (bands at 6 k-points) on 4 vCPUs (Intel Xeon), summing to 52 s.", "Together these used 47 vCPU-minutes and 3 s of an H100."]}}